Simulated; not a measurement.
{"material": "Lu₃Si₅ on AlGaAs₂(001)", "family": "semiconductors under one contact", "design": {"semiconductor": "AlGaAs2", "face": "(001)", "contact": "Lu3Si5"}, "name": "Lu₃Si₅ on AlGaAs₂(001)", "semiconductor": "AlGaAs2", "semiconductor_face": "(001)", "contact": "Lu3Si5", "contact_structure": "AlB₂ type with ordered vacancies", "contact_space_group": "P-62m", "spin": "none, so any magnetic order is left out", "terminating_element": null, "segregated_element": null, "method": "Periodic cells of alternating semiconductor and contact, each with two interfaces and its own orientation of the contact, which takes the strain. The learned potential PET-MAD chose each cell's endings and arrangement. Our DFT code then relaxed all but the semiconductor's middle in r²SCAN (PAW, 480 eV). A barrier joins r²SCAN's Fermi level to the bulk's HSE06 band edges through the electrostatic potential in that middle, with spin–orbit coupling in the valence edge. It and the interface energy are means of the cell's two interfaces. The interface energy is against the bulk semiconductor and the strained contact, whose strain energy is the learned potential's, at the chemical potentials given, which are in the middle of any range that is left free, and against the pure element for any added atoms. That with no reservoir has each cell at the potentials that favour it least, of those that the two crystals allow with the difference between the two mixed elements held as given. A relaxation has settled once its forces are under 0.12 eV/Å and the next step promises under 0.03 eV, or once they are under 0.35 eV/Å and two steps have gained under 0.03 eV.", "check_against_measurements": {"summary": "The calculated electron barriers were compared with 84 published values, for cleanly laid metals and a few silicides on 16 semiconductors, and their difference between two semiconductors under one contact was 0.42 eV off (root mean square), or 0.38 eV without two partly finished cases. Diamond, SiC, GaN and ZnO were then set aside, as their barriers had been 0.6 to 1.2 eV off in separate checks of changing the contact, and on the other eleven it was 0.30 eV off, against 0.58 eV for predicting none, with barriers that were 0.16 eV too low on average, and nearly 0.4 eV on ZnS, ZnTe and CdTe. The difference between two contacts on one III–V crystal was worse than predicting none, and so was that between two nitrides or other such compounds on Si or Ge. On Ge, counting a later comparison, six of the seven contacts that were calculated under 0.35 eV measure 0.49 to 0.60. The ordered alloys, InAs, GaSb, AlSb, AlP, BP, BAs, BeTe, CdSe, the polar faces of CdS, compound contacts on any of these but Si and Ge, hole barriers, interface energies and the effect of changing the face are unchecked.", "properties": {"electron barrier": {"bar": "missed, with an error in a change of 0.42 eV, against a bar of 0.40 and 1.50 for predicting no change, once two partly finished cases are counted", "least_change_taken_as_resolved": "0.45 eV"}}, "failed": {"a barrier's change between two contacts on one III–V crystal": "an error in a change of 0.22 eV, against a bar of 0.40 and 0.17 for predicting no change", "a barrier's change between two nitrides or other such compounds on Si or Ge": "an error in a change of 0.36 eV, against a bar of 0.40 and 0.26 for predicting no change"}}, "known_limit": "Where our DFT code holds a lanthanide's 4f shell in the core, it uses pslibrary's PAW files with an added f projector. That projector was set by agreement with VASP, so a repeat in VASP isn't wholly independent.", "notes": ["with one cell, the barrier is that of the arrangement found, and another search could give a different one", "arsenic's chemical potential is against its layers as r²SCAN relaxed them, which lie much further apart than in grey arsenic", "the 4f electrons of Lu are held in the core, as for a trivalent atom", "every interface is clean and at 0 K; the search lets the outer 3 to 4 Å of each crystal mix, which for a reactive metal can take up most or all of the contact, as that may be only 11 Å thick", "the search is short and can miss the lowest arrangement, and the barriers have no image lowering or band bending", "the k-mesh is shifted to leave out the zone's centre, so states at a band's very edge aren't sampled; a negative barrier means that the Fermi level lies in the band, and its size is rough", "VASP supplied the band edges' small steps from the k-mesh to the true extrema, and the spin–orbit shift", "the two mixed elements' chemical potentials differ as the energies of formation of AlAs and GaAs do, or as nearly as the contact allows", "AlGaAs₂ is an ordered crystal, which stands for the alloy with equal parts", "a parent compound's calculated gap is 0.2 to 0.4 eV too narrow, so this crystal's is probably narrower than the real alloy's"], "caution": "Some of these results are doubtful; see the notes after them.", "electron_barrier_eV": 0.39, "hole_barrier_eV": 1.35, "hse06_band_gap_eV": 1.74, "interface_energy_J_per_m2": 0.33, "interface_energy_with_no_reservoir_J_per_m2": 1.01, "values_are": "means over the cells", "cells_without_a_result": 0, "barrier_standard_error_eV": 0.15, "barrier_standard_error_is": "from the difference between a cell's two interfaces", "chemical_potentials_against_the_elements_eV": {"Al": -0.79, "Ga": -0.45, "As": -0.45, "Lu": -0.87, "Si": -0.52}, "cells": [{"contact_face": "(10-10)", "contact_strains_percent": [-1.1, -6.6], "area_angstrom2": 96.7, "formula": "Al24As54Ga24Lu31Si41", "electron_barrier_eV": 0.39, "hole_barrier_eV": 1.35, "interface_energy_J_per_m2": 0.33, "rough_electron_barriers_at_the_semiconductors_upper_and_lower_faces_from_the_field_in_its_middle_eV": [0.54, 0.23], "k_mesh": [4, 2, 1], "largest_force_eV_per_angstrom": 0.109, "relaxation_settled": true, "thickest_mixed_layer_angstrom": 0.5, "contact_atoms": 72, "contact_atoms_over_3.6_angstrom_from_the_semiconductors": 50, "structure_from_the_learned_potential": {"lattice_angstrom": [[8.029, 0.0, 0.0], [0.0, 12.044, 0.0], [-3.458, -1.949, 38.048]], "species": ["Lu", "Lu", "Lu", "Lu", "Si", "Si", "Si", "Si", "Si", "Si", "Si", "Si", "Si", "Si", "Lu", "Lu", "Lu", "Lu", "Si", "Si", "Lu", "Lu", "As", "As", "As", "As", "As", "As", "Al", "Al", "Al", "Al", "Al", "Al", "As", "As", "As", "As", "As", "As", "Ga", "Ga", "Ga", "Ga", "Ga", "Ga", "As", "As", "As", "As", "As", "As", "Al", "Al", "Al", "Al", "Al", "Al", "As", "As", "As", "As", "As", "As", "Ga", "Ga", "Ga", "Ga", "Ga", "Ga", "As", "As", "As", "As", "As", "As", "Al", "Al", "Al", "Al", "Al", "Al", "As", "As", "As", "As", "As", "As", "Ga", "Ga", "Ga", "Ga", "Ga", "Ga", "As", "As", "As", "As", "As", "As", "Al", "Al", "Al", "Al", "Al", "Al", "As", "As", "As", "As", "As", "As", "Ga", "Ga", "Ga", "Ga", "Ga", "Ga", "As", "As", "As", "As", "Lu", "As", "As", "Lu", "Lu", "Lu", "Lu", "Si", "Si", "Si", "Si", "Si", "Si", "Si", "Si", "Si", "Lu", "Lu", "Lu", "Lu", "Lu", "Lu", "Lu", "Lu", "Si", "Si", "Si", "Si", "Si", "Si", "Si", "Si", "Lu", "Lu", "Lu", "Lu", "Si", "Si", "Si", "Si", "Si", "Si", "Si", "Si", "Si", "Si", "Si", "Si", "Lu", "Lu", "Lu", "Lu"], "cartesian_positions_angstrom": [[4.026, 2.049, -15.764], [0.01, 2.05, -15.764], [0.01, 8.056, -15.68], [4.025, 8.057, -15.678], [2.018, 3.978, -15.536], [6.033, 3.977, -15.536], [6.032, 9.897, -15.357], [2.018, 9.897, -15.364], [6.035, 0.174, -15.174], [2.02, 0.174, -15.172], [2.018, 6.245, -15.131], [6.033, 6.245, -15.13], [6.03, 2.341, -13.86], [2.016, 2.343, -13.86], [4.025, 4.98, -13.594], [0.011, 4.98, -13.595], [4.026, 10.808, -13.53], [0.013, 10.807, -13.53], [8.034, 7.874, -12.829], [4.019, 7.874, -12.828], [0.01, 1.973, -12.006], [4.025, 1.973, -12.006], [2.016, 11.986, -11.538], [6.031, 11.986, -11.539], [2.017, 4.08, -11.473], [6.032, 4.08, -11.473], [2.012, 8.04, -11.388], [6.027, 8.04, -11.388], [2.01, 10.076, -9.962], [6.025, 10.076, -9.963], [6.025, 6.025, -9.937], [2.01, 6.026, -9.936], [2.016, 2.042, -9.865], [6.031, 2.042, -9.866], [4.017, 10.019, -8.558], [0.002, 10.019, -8.558], [0.002, 6.05, -8.544], [4.017, 6.05, -8.544], [0.008, 2.002, -8.505], [4.023, 2.002, -8.505], [0.002, 8.034, -7.085], [4.016, 8.034, -7.085], [0.003, 4.089, -7.091], [8.032, 11.972, -7.092], [4.017, 11.973, -7.092], [4.018, 4.089, -7.091], [6.025, 0.004, -5.689], [6.025, 4.007, -5.688], [6.024, 8.033, -5.675], [2.01, 0.004, -5.689], [2.01, 4.007, -5.688], [2.01, 8.033, -5.675], [6.022, 10.037, -4.256], [6.022, 2.007, -4.256], [6.022, 6.022, -4.256], [2.007, 10.037, -4.256], [2.007, 2.007, -4.256], [2.007, 6.022, -4.256], [0.0, 10.037, -2.844], [0.0, 2.007, -2.844], [0.0, 6.022, -2.844], [4.015, 10.037, -2.844], [4.015, 2.007, -2.844], [4.015, 6.022, -2.844], [0.0, 0.0, -1.422], [8.029, 4.015, -1.422], [8.029, 8.029, -1.422], [4.015, 12.044, -1.422], [4.015, 4.015, -1.422], [4.015, 8.029, -1.422], [6.022, 0.0, 0.0], [6.022, 4.015, 0.0], [6.022, 8.029, 0.0], [2.007, 0.0, 0.0], [2.007, 4.015, 0.0], [2.007, 8.029, 0.0], [6.022, 10.037, 1.411], [6.022, 2.007, 1.411], [6.022, 6.022, 1.411], [2.007, 10.037, 1.411], [2.007, 2.007, 1.411], [2.007, 6.022, 1.411], [0.0, 10.037, 2.822], [0.0, 2.007, 2.822], [0.0, 6.022, 2.822], [4.015, 10.037, 2.822], [4.015, 2.007, 2.822], [4.015, 6.022, 2.822], [0.0, 0.0, 4.245], [8.029, 4.015, 4.245], [8.029, 8.029, 4.245], [4.015, 12.044, 4.245], [4.015, 4.015, 4.245], [4.015, 8.029, 4.245], [6.006, -0.01, 5.642], [6.025, 3.98, 5.7], [6.026, 8.052, 5.699], [2.015, 0.003, 5.653], [2.007, 3.98, 5.698], [2.008, 8.061, 5.702], [2.16, 6.017, 7.038], [6.153, 6.019, 7.049], [5.905, 1.939, 7.092], [5.917, 10.086, 7.1], [1.97, 10.099, 7.11], [1.971, 1.952, 7.116], [7.913, 1.702, 8.473], [4.19, 6.019, 8.47], [0.187, 5.998, 8.484], [7.925, 10.298, 8.495], [3.93, 10.181, 8.592], [3.93, 1.882, 8.597], [0.365, 8.293, 9.64], [0.221, 3.683, 9.676], [4.242, 8.076, 9.778], [4.293, 3.977, 9.81], [3.476, 0.013, 10.322], [7.444, -0.006, 10.385], [6.426, 8.194, 11.211], [2.293, 3.895, 11.277], [2.306, 8.073, 11.295], [6.408, 4.098, 11.326], [0.549, 5.979, 11.388], [1.247, 12.02, 11.93], [5.244, 0.015, 11.941], [0.546, 9.331, 12.986], [4.572, 2.775, 12.952], [0.51, 2.657, 12.959], [4.578, 9.219, 13.006], [6.409, 6.491, 13.002], [2.532, 4.262, 14.49], [6.559, 4.193, 14.564], [6.599, 10.335, 14.66], [2.598, 10.239, 14.714], [2.544, 7.938, 14.747], [2.59, 1.967, 14.839], [6.569, 8.059, 14.887], [6.599, 1.894, 14.879], [0.499, 6.113, 15.04], [4.578, 0.083, 15.102], [0.628, 0.077, 15.123], [4.578, 6.108, 15.09], [0.585, 9.11, 16.707], [0.559, 3.085, 16.674], [4.57, 9.11, 16.719], [4.591, 3.081, 16.692], [2.586, 11.042, 16.921], [2.559, 4.999, 16.798], [6.596, 11.038, 16.898], [6.582, 5.017, 16.816], [2.579, 1.294, 17.214], [2.571, 7.274, 17.129], [6.595, 1.282, 17.24], [6.59, 7.296, 17.196], [0.57, 11.94, 18.719], [0.571, 5.942, 18.721], [4.586, 11.943, 18.719], [4.571, 5.939, 18.725], [2.577, 9.469, 18.761], [2.573, 3.54, 18.7], [6.595, 9.498, 18.751], [6.594, 3.541, 18.711], [2.576, 1.289, 20.16], [2.574, 7.303, 20.296], [6.592, 1.291, 20.162], [6.59, 7.303, 20.279], [2.575, 11.038, 20.584], [2.573, 5.017, 20.613], [6.589, 11.042, 20.589], [6.589, 5.02, 20.614], [0.57, 3.099, 20.718], [0.565, 9.112, 20.807], [4.581, 3.099, 20.716], [4.584, 9.111, 20.806]]}, "structure_relaxed_in_r2scan": {"lattice_angstrom": [[8.029, 0.0, 0.0], [0.0, 12.044, 0.0], [-3.448, -1.924, 38.042]], "species": ["Lu", "Lu", "Lu", "Lu", "Si", "Si", "Si", "Si", "Si", "Si", "Si", "Si", "Si", "Si", "Lu", "Lu", "Lu", "Lu", "Si", "Si", "Lu", "Lu", "As", "As", "As", "As", "As", "As", "Al", "Al", "Al", "Al", "Al", "Al", "As", "As", "As", "As", "As", "As", "Ga", "Ga", "Ga", "Ga", "Ga", "Ga", "As", "As", "As", "As", "As", "As", "Al", "Al", "Al", "Al", "Al", "Al", "As", "As", "As", "As", "As", "As", "Ga", "Ga", "Ga", "Ga", "Ga", "Ga", "As", "As", "As", "As", "As", "As", "Al", "Al", "Al", "Al", "Al", "Al", "As", "As", "As", "As", "As", "As", "Ga", "Ga", "Ga", "Ga", "Ga", "Ga", "As", "As", "As", "As", "As", "As", "Al", "Al", "Al", "Al", "Al", "Al", "As", "As", "As", "As", "As", "As", "Ga", "Ga", "Ga", "Ga", "Ga", "Ga", "As", "As", "As", "As", "Lu", "As", "As", "Lu", "Lu", "Lu", "Lu", "Si", "Si", "Si", "Si", "Si", "Si", "Si", "Si", "Si", "Lu", "Lu", "Lu", "Lu", "Lu", "Lu", "Lu", "Lu", "Si", "Si", "Si", "Si", "Si", "Si", "Si", "Si", "Lu", "Lu", "Lu", "Lu", "Si", "Si", "Si", "Si", "Si", "Si", "Si", "Si", "Si", "Si", "Si", "Si", "Lu", "Lu", "Lu", "Lu"], "cartesian_positions_angstrom": [[4.024, 2.057, -15.821], [0.003, 2.057, -15.819], [0.005, 8.061, -15.73], [4.023, 8.061, -15.733], [2.013, 3.98, -15.53], [6.026, 3.984, -15.526], [6.03, 9.884, -15.393], [2.014, 9.882, -15.4], [6.029, 0.151, -15.169], [2.014, 0.148, -15.172], [2.014, 6.253, -15.157], [6.028, 6.255, -15.147], [6.027, 2.312, -13.895], [2.014, 2.307, -13.898], [4.018, 4.98, -13.623], [0.007, 4.978, -13.624], [4.02, 10.771, -13.555], [0.009, 10.768, -13.556], [8.032, 7.851, -12.815], [4.019, 7.852, -12.815], [0.005, 1.972, -12.038], [4.02, 1.973, -12.036], [2.012, 12.017, -11.521], [6.026, 12.018, -11.521], [2.01, 4.048, -11.458], [6.026, 4.048, -11.454], [2.01, 8.037, -11.354], [6.025, 8.038, -11.354], [2.01, 10.096, -9.971], [6.024, 10.097, -9.972], [6.024, 6.0, -9.943], [2.008, 5.999, -9.944], [2.01, 2.023, -9.852], [6.025, 2.023, -9.851], [4.017, 10.032, -8.543], [0.002, 10.033, -8.543], [0.002, 6.048, -8.524], [4.016, 6.047, -8.524], [0.003, 2.008, -8.483], [4.017, 2.008, -8.483], [0.001, 8.039, -7.097], [4.016, 8.039, -7.097], [0.002, 4.079, -7.092], [8.031, 11.988, -7.091], [4.016, 11.988, -7.091], [4.016, 4.079, -7.092], [6.024, 0.003, -5.673], [6.023, 4.011, -5.673], [6.023, 8.034, -5.671], [2.009, 0.003, -5.673], [2.009, 4.011, -5.673], [2.008, 8.035, -5.671], [6.022, 10.037, -4.256], [6.022, 2.007, -4.256], [6.022, 6.022, -4.256], [2.007, 10.037, -4.256], [2.007, 2.007, -4.256], [2.007, 6.022, -4.256], [0.0, 10.037, -2.844], [0.0, 2.007, -2.844], [0.0, 6.022, -2.844], [4.015, 10.037, -2.844], [4.015, 2.007, -2.844], [4.015, 6.022, -2.844], [0.0, 0.0, -1.422], [8.029, 4.015, -1.422], [8.029, 8.029, -1.422], [4.015, 12.044, -1.422], [4.015, 4.015, -1.422], [4.015, 8.029, -1.422], [6.022, 0.0, 0.0], [6.022, 4.015, 0.0], [6.022, 8.029, 0.0], [2.007, 0.0, 0.0], [2.007, 4.015, 0.0], [2.007, 8.029, 0.0], [6.022, 10.037, 1.411], [6.022, 2.007, 1.411], [6.022, 6.022, 1.411], [2.007, 10.037, 1.411], [2.007, 2.007, 1.411], [2.007, 6.022, 1.411], [0.0, 10.037, 2.822], [0.0, 2.007, 2.822], [0.0, 6.022, 2.822], [4.015, 10.037, 2.822], [4.015, 2.007, 2.822], [4.015, 6.022, 2.822], [0.0, 0.0, 4.245], [8.029, 4.015, 4.245], [8.029, 8.029, 4.245], [4.015, 12.044, 4.245], [4.015, 4.015, 4.245], [4.015, 8.029, 4.245], [6.003, -0.01, 5.628], [6.022, 3.985, 5.683], [6.022, 8.05, 5.681], [2.017, 0.001, 5.631], [2.009, 3.984, 5.679], [2.011, 8.053, 5.682], [2.153, 6.015, 7.056], [6.144, 6.02, 7.062], [5.9, 1.944, 7.094], [5.915, 10.08, 7.102], [1.966, 10.092, 7.1], [1.965, 1.953, 7.107], [7.912, 1.692, 8.446], [4.182, 6.015, 8.49], [0.169, 6.001, 8.459], [7.928, 10.295, 8.472], [3.92, 10.175, 8.579], [3.918, 1.883, 8.585], [0.389, 8.289, 9.639], [0.257, 3.672, 9.668], [4.247, 8.082, 9.809], [4.307, 3.966, 9.842], [3.401, 0.007, 10.334], [7.384, -0.01, 10.396], [6.432, 8.218, 11.194], [2.291, 3.901, 11.273], [2.306, 8.055, 11.311], [6.435, 4.02, 11.309], [0.522, 5.971, 11.375], [1.223, 12.02, 11.884], [5.208, 0.003, 11.896], [0.536, 9.296, 13.014], [4.591, 2.746, 12.961], [0.532, 2.669, 12.969], [4.605, 9.216, 13.037], [6.402, 6.535, 13.029], [2.563, 4.25, 14.542], [6.571, 4.2, 14.584], [6.61, 10.315, 14.7], [2.61, 10.224, 14.732], [2.56, 7.917, 14.739], [2.601, 1.94, 14.837], [6.588, 8.041, 14.911], [6.606, 1.892, 14.878], [0.514, 6.12, 15.099], [4.587, 0.079, 15.123], [0.623, 0.076, 15.128], [4.591, 6.121, 15.12], [0.586, 9.121, 16.689], [0.572, 3.096, 16.636], [4.581, 9.12, 16.697], [4.593, 3.096, 16.654], [2.588, 11.058, 16.916], [2.57, 5.011, 16.818], [6.602, 11.061, 16.907], [6.591, 5.017, 16.826], [2.583, 1.299, 17.236], [2.574, 7.282, 17.14], [6.598, 1.296, 17.257], [6.594, 7.288, 17.231], [0.578, 11.926, 18.703], [0.581, 5.91, 18.714], [4.592, 11.93, 18.704], [4.575, 5.907, 18.716], [2.579, 9.491, 18.757], [2.575, 3.563, 18.704], [6.595, 9.523, 18.751], [6.598, 3.573, 18.711], [2.582, 1.297, 20.138], [2.58, 7.308, 20.268], [6.599, 1.301, 20.127], [6.594, 7.312, 20.242], [2.582, 11.051, 20.58], [2.578, 5.037, 20.598], [6.594, 11.061, 20.583], [6.595, 5.039, 20.598], [0.572, 3.123, 20.77], [0.571, 9.137, 20.839], [4.589, 3.125, 20.77], [4.592, 9.135, 20.838]]}}], "notes_on_the_results": {"notes": ["in cell 1 the two interfaces together are rich in the semiconductor's anions, as the search could choose among a face's endings and add atoms; a real contact with fewer to draw on could have another barrier", "the search could add or remove atoms at the chemical potentials given, as if from a reservoir, and the interface energy includes what that gained; had the two crystals been their only source, with pure elements left over or the alloy's proportions shifted, the same cells would give 1.01 J/m², or less if those elements reacted in turn", "along (001) this ordered alloy is a stack of pure planes, and the search tried only three of each face's four endings, so which parent compound's layer meets the contact, and a surplus of up to a plane, may come from that limit or from only a slight preference"]}, "run_times": ["structure search with the learned potential PET-MAD (174 atoms): 887 s on 16 vCPUs (Intel Xeon).", "r²SCAN relaxation in our DFT code (174 atoms): 1,213 s on 16 vCPUs (AMD EPYC).", "r²SCAN single point in our DFT code (174 atoms): 999 s on 16 vCPUs (AMD EPYC)."]}